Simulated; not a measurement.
{"material": "amorphous SiO₂/largely crystalline HfO₂ with an oxide layer of 75% In and 25% Sr", "family": "dipole layers between amorphous silica and largely crystalline hafnia", "design": {"dopant": "In", "codopant": "Sr", "share": 25}, "added_cations_1e14_per_cm2": {"In": 5.44, "Sr": 1.81}, "method": "Learned potentials made this structure. NEP89 quenched the two films, and PET-MAD relaxed them, and then, with every mass set to 25 u, melted the middle of the stack at 5000 K, held it at 3200 K for 4.5 ps, cooled it to 1400 K in 9 ps and then to 100 K, and relaxed it. r²SCAN at 500 eV (PAW, Γ point, dipole correction) then relaxed it for up to 12 steps, towards 0.12 eV/Å. Atoms tagged 0 stayed where the potentials put them, and those tagged 2 moved as one body. The undoped stacks' and crystalline oxides' values were calculated beforehand in the DFT code, with the same PAW files. A threshold shift is the vacuum step of a blank, which is the same stack with a layer of HfO₂, less this stack's.", "check_against_measurements": "This method missed its check: for six elements, differences between mean shifts were 0.32 V off, where 0.25 was allowed and predicting no change gives 0.44. That supports a large change's direction, and not its size. The other quantities are unchecked. No measured shift was compared for In. Measured with Sr alone, in other stacks: the most negative of five caps of unknown dose (Kirsch et al., Applied Physics Letters, 2008), whose shifts were 0.25 to 0.6 V in size (Sivasubramani et al., VLSI Symposium 2007).", "limits": "There is no silicon channel, gate metal or fixed charge, and the layer was put at the interface by hand. The potentials have no explicit long-range electrostatics. PET-MAD's energies favour large dipoles more than r²SCAN's do, so it probably exaggerates differences between layers. The slab's free faces can set its gap. The melt's height is fixed by an assumed volume for each oxide, which the added thickness mostly repeats.", "note": "This is one small glass. Its step scatters from glass to glass by 0.6 to 1.2 V, depending on the layer, so only the mean of many is a prediction. A state's shares are as the DFT code divides it among the atoms, and another division would give other shares.", "zero_of_the_shifts": "The blank only adds HfO₂ to HfO₂, which should shift nothing, yet its vacuum step lies 0.26 ± 0.05 V from that of the stack with no layer, for an unknown cause. So the zero of these shifts is unsure by about that much, and those from the blank were mostly more negative than the measured ones.", "threshold_shift_of_all_cells_V": {"mean": -0.549, "standard_error": 0.076, "cells": 127, "mean_from_the_stack_with_no_layer": -0.278}, "r2SCAN": {"vacuum_step_hafnia_less_silica_eV": -2.736, "slab_gap_eV": 3.256, "highest_filled_state_shares": {"O": 0.95, "Si": 0.03, "Hf": 0.01, "In": 0.01, "Sr": 0.0}, "lowest_empty_state_shares": {"O": 0.57, "Si": 0.02, "Hf": 0.15, "In": 0.25, "Sr": 0.02}, "threshold_shift_V": 1.321, "largest_force_left_eV_per_angstrom": 0.132, "dopants": {"In": {"effective_coordination_number": 5.12, "oxygen_bond_angstrom": 2.15, "share_of_its_oxygens_on_Si": 0.6, "share_of_its_oxygens_on_Hf": 0.52}, "Sr": {"effective_coordination_number": 6.37, "oxygen_bond_angstrom": 2.618, "share_of_its_oxygens_on_Si": 0.5, "share_of_its_oxygens_on_Hf": 0.64}}, "Si_O_Si_bridges": 39, "oxygens_on_one_Si": 18, "O_O_bonds": 0}, "structure_from_the_learned_potentials": {"cell_angstrom": [10.5, 10.5, 29.0], "elements": "O O O O O Si Si O Si Si Si O Si Si O O O Si O Si Si O O Si Si Si O O O O O Si O O O O O O O O Si O O O Si O O O O O O O O Si O O O Si Si O Si Si Si O Si O Si O O O O O Hf O O O Hf O Hf O O O O O O O Hf O O O Hf Hf O O O O Hf O O O O O O Hf Hf O Hf O Hf O O Hf O O Hf Hf O O Hf O Hf O Hf O Hf O Hf O O Hf O Hf O O Hf O O O O O O O Hf Hf O In O In O In Sr O Sr O O O In O In In O O O", "tags": "1010110000001111001011010011000100110011101000010101110010110100101101102112222212121122122122212121111111122221112221122112111222121212212112111111111111111111111", "positions_angstrom": [[9.402, 7.366, 10.486], [6.463, 9.793, 5.291], [6.217, 5.106, 13.876], [7.145, 3.904, 5.672], [3.708, 4.567, 13.958], [9.355, 0.757, 9.072], [5.062, 9.721, 6.129], [4.737, 3.018, 6.215], [2.286, 0.317, 6.208], [1.471, 7.931, 7.478], [6.609, 5.971, 8.564], [3.157, 4.156, 7.945], [7.587, 6.066, 13.961], [8.519, 6.056, 10.869], [1.121, 8.096, 9.07], [7.134, 7.552, 14.336], [5.326, 6.929, 8.19], [5.747, 4.28, 6.406], [2.39, 2.113, 14.945], [3.699, 2.698, 7.405], [0.096, 8.503, 10.286], [2.398, 5.182, 10.417], [3.79, 0.089, 5.572], [8.01, 4.185, 16.407], [8.681, 3.822, 6.24], [6.807, 9.943, 8.558], [9.91, 9.951, 9.85], [3.879, 8.616, 11.049], [4.597, 8.189, 6.019], [6.177, 4.528, 7.957], [0.676, 4.201, 8.584], [4.075, 2.035, 10.203], [8.748, 3.639, 7.86], [8.982, 10.395, 5.352], [8.314, 5.92, 12.51], [7.031, 6.039, 10.14], [1.889, 9.407, 6.92], [8.011, 6.479, 7.843], [9.769, 2.175, 9.771], [7.71, 0.716, 9.037], [2.162, 4.117, 9.243], [4.516, 2.015, 8.624], [7.737, 2.728, 15.804], [9.978, 0.842, 7.568], [9.97, 1.032, 5.952], [5.452, 10.163, 7.668], [8.366, 7.775, 5.529], [5.933, 9.627, 12.358], [2.732, 6.909, 7.225], [0.851, 8.66, 11.692], [0.962, 0.732, 5.344], [6.824, 4.517, 17.52], [4.607, 3.013, 11.415], [0.326, 0.39, 15.566], [9.45, 2.54, 5.593], [2.49, 1.681, 7.082], [4.54, 0.55, 10.637], [7.912, 9.303, 5.87], [5.165, 9.552, 10.945], [6.304, 9.144, 9.852], [9.066, 6.73, 6.584], [4.795, 5.716, 14.435], [4.341, 6.862, 6.88], [4.889, 5.607, 5.975], [1.554, 1.877, 13.52], [9.337, 5.275, 5.902], [9.727, 3.687, 9.156], [4.633, 2.373, 16.036], [0.046, 7.358, 6.914], [2.503, 2.637, 10.001], [9.245, 4.702, 10.323], [7.828, 9.237, 7.504], [9.566, 9.343, 22.169], [1.556, 5.906, 19.692], [6.546, 7.572, 17.928], [0.179, 0.594, 21.89], [6.898, 7.593, 23.26], [5.747, 2.343, 23.699], [4.307, 2.341, 22.18], [2.938, 9.335, 23.642], [9.071, 0.578, 18.109], [0.494, 5.844, 23.705], [8.331, 5.313, 15.268], [5.747, 5.847, 23.699], [9.321, 5.727, 19.933], [9.261, 2.46, 19.969], [6.899, 4.094, 23.265], [2.937, 5.838, 23.653], [4.08, 9.306, 19.993], [0.18, 4.092, 21.893], [9.564, 2.344, 22.172], [2.666, 7.603, 19.564], [2.901, 0.592, 21.694], [5.427, 4.091, 21.884], [2.938, 2.334, 23.658], [9.232, 4.2, 17.614], [9.565, 5.844, 22.168], [1.515, 9.256, 19.803], [0.495, 2.341, 23.709], [9.394, 7.55, 18.084], [1.075, 0.87, 18.703], [6.723, 2.467, 19.502], [6.73, 5.806, 19.728], [5.306, 5.922, 18.132], [5.644, 8.98, 14.188], [3.982, 7.541, 18.043], [0.34, 5.857, 18.081], [5.428, 7.59, 21.874], [4.31, 5.84, 22.179], [2.904, 7.579, 21.694], [8.186, 2.347, 23.637], [7.945, 7.56, 19.497], [1.585, 10.084, 16.254], [4.09, 5.857, 19.995], [1.647, 7.589, 23.279], [1.645, 4.088, 23.285], [8.155, 4.093, 21.68], [9.326, 9.334, 19.997], [5.324, 9.247, 18.18], [8.154, 0.598, 21.68], [6.895, 0.594, 23.263], [0.008, 1.841, 16.259], [0.038, 9.334, 18.329], [8.186, 9.344, 23.63], [2.821, 4.199, 19.639], [3.896, 0.472, 17.992], [7.761, 0.61, 19.591], [2.902, 4.081, 21.701], [0.496, 9.341, 23.706], [4.312, 9.34, 22.171], [9.592, 9.891, 15.944], [1.647, 0.589, 23.281], [4.885, 9.24, 16.206], [0.183, 7.594, 21.885], [7.931, 4.201, 19.538], [5.747, 9.343, 23.693], [8.187, 5.847, 23.632], [1.319, 7.704, 17.885], [8.157, 7.591, 21.678], [4.066, 4.125, 18.064], [1.57, 5.366, 16.549], [5.425, 0.593, 21.878], [10.348, 2.304, 18.163], [2.762, 0.443, 19.634], [3.569, 9.671, 14.083], [3.006, 3.916, 15.963], [1.158, 3.346, 13.011], [2.827, 4.039, 12.034], [2.484, 1.188, 12.407], [2.538, 9.64, 12.204], [2.703, 7.756, 15.769], [4.662, 5.662, 16.071], [5.796, 2.45, 13.71], [6.518, 0.469, 17.809], [1.19, 3.703, 18.611], [4.425, 7.188, 13.976], [5.244, 2.274, 18.015], [3.695, 2.315, 20.016], [3.556, 0.482, 15.77], [7.888, 0.61, 16.134], [0.452, 0.726, 13.976], [6.54, 0.27, 14.675], [6.797, 9.325, 19.734]]}, "structure_after_r2SCAN": {"cell_angstrom": [10.5, 10.5, 29.0], "elements": "O O O O O Si Si O Si Si Si O Si Si O O O Si O Si Si O O Si Si Si O O O O O Si O O O O O O O O Si O O O Si O O O O O O O O Si O O O Si Si O Si Si Si O Si O Si O O O O O Hf O O O Hf O Hf O O O O O O O Hf O O O Hf Hf O O O O Hf O O O O O O Hf Hf O Hf O Hf O O Hf O O Hf Hf O O Hf O Hf O Hf O Hf O Hf O O Hf O Hf O O Hf O O O O O O O Hf Hf O In O In O In Sr O Sr O O O In O In In O O O", "tags": "1010110000001111001011010011000100110011101000010101110010110100101101102112222212121122122122212121111111122221112221122112111222121212212112111111111111111111111", "positions_angstrom": [[9.362, 7.352, 10.426], [6.463, 9.793, 5.291], [6.102, 4.956, 13.605], [7.145, 3.904, 5.672], [3.534, 4.416, 13.77], [9.331, 0.762, 9.052], [5.062, 9.721, 6.129], [4.737, 3.018, 6.215], [2.286, 0.317, 6.208], [1.471, 7.931, 7.478], [6.609, 5.971, 8.564], [3.157, 4.156, 7.945], [7.448, 5.927, 13.784], [8.516, 6.026, 10.813], [1.123, 8.1, 9.068], [6.981, 7.421, 14.097], [5.326, 6.929, 8.19], [5.747, 4.28, 6.406], [2.006, 1.921, 14.986], [3.699, 2.698, 7.405], [0.037, 8.493, 10.227], [2.41, 5.056, 10.464], [3.79, 0.089, 5.572], [7.8, 3.957, 16.139], [8.681, 3.822, 6.24], [6.807, 9.943, 8.558], [9.845, 9.928, 9.8], [3.976, 8.387, 11.155], [4.597, 8.189, 6.019], [6.177, 4.528, 7.957], [0.676, 4.201, 8.584], [3.92, 1.876, 10.112], [8.748, 3.639, 7.86], [8.982, 10.395, 5.352], [8.34, 5.849, 12.438], [7.014, 6.02, 10.137], [1.889, 9.407, 6.92], [8.011, 6.479, 7.843], [9.762, 2.163, 9.771], [7.684, 0.735, 9.034], [2.151, 4.09, 9.222], [4.516, 2.015, 8.624], [7.529, 2.519, 15.501], [9.978, 0.842, 7.568], [9.97, 1.032, 5.952], [5.452, 10.163, 7.668], [8.366, 7.775, 5.529], [5.702, 10.021, 12.265], [2.732, 6.909, 7.225], [0.768, 8.676, 11.639], [0.962, 0.732, 5.344], [6.595, 4.216, 17.258], [4.514, 2.723, 11.359], [0.187, 0.04, 15.357], [9.45, 2.54, 5.593], [2.49, 1.681, 7.082], [4.053, 0.277, 10.368], [7.912, 9.303, 5.87], [5.047, 9.524, 10.862], [6.284, 9.173, 9.866], [9.066, 6.73, 6.584], [4.679, 5.523, 14.182], [4.341, 6.862, 6.88], [4.889, 5.607, 5.975], [1.326, 1.71, 13.476], [9.337, 5.275, 5.902], [9.733, 3.668, 9.137], [4.514, 2.128, 15.605], [0.046, 7.358, 6.914], [2.39, 2.544, 9.912], [9.244, 4.679, 10.293], [7.828, 9.237, 7.504], [9.316, 9.08, 21.861], [1.353, 5.663, 19.389], [6.354, 7.307, 17.652], [-0.072, 0.33, 21.582], [6.647, 7.33, 22.952], [5.496, 2.08, 23.391], [4.056, 2.078, 21.872], [2.688, 9.072, 23.334], [8.905, 0.287, 17.889], [0.244, 5.581, 23.397], [8.141, 5.167, 15.107], [5.496, 5.584, 23.391], [9.092, 5.47, 19.662], [9.056, 2.2, 19.672], [6.648, 3.831, 22.957], [2.686, 5.575, 23.345], [3.87, 9.056, 19.689], [-0.071, 3.828, 21.585], [9.313, 2.08, 21.864], [2.439, 7.371, 19.244], [2.65, 0.329, 21.386], [5.176, 3.828, 21.576], [2.687, 2.071, 23.35], [9.013, 3.936, 17.334], [9.314, 5.58, 21.86], [1.316, 9.044, 19.429], [0.244, 2.078, 23.401], [9.185, 7.257, 17.791], [0.952, 0.737, 18.386], [6.517, 2.212, 19.194], [6.511, 5.54, 19.445], [5.097, 5.686, 17.856], [5.491, 8.824, 13.952], [3.785, 7.308, 17.748], [0.162, 5.581, 17.763], [5.177, 7.326, 21.566], [4.059, 5.576, 21.871], [2.654, 7.316, 21.386], [7.935, 2.084, 23.329], [7.742, 7.293, 19.206], [1.488, 9.848, 16.054], [3.87, 5.582, 19.682], [1.396, 7.326, 22.971], [1.394, 3.825, 22.977], [7.904, 3.83, 21.372], [9.106, 9.031, 19.699], [5.15, 9.007, 17.88], [7.904, 0.334, 21.372], [6.644, 0.331, 22.955], [-0.423, 1.448, 15.981], [-0.196, 9.011, 17.976], [7.935, 9.081, 23.322], [2.607, 3.934, 19.322], [3.782, 0.279, 17.693], [7.541, 0.345, 19.307], [2.651, 3.818, 21.393], [0.245, 9.078, 23.398], [4.061, 9.077, 21.863], [9.555, 9.454, 15.829], [1.396, 0.326, 22.973], [4.763, 8.994, 15.92], [-0.068, 7.331, 21.577], [7.715, 3.948, 19.25], [5.496, 9.08, 23.385], [7.936, 5.584, 23.324], [1.116, 7.433, 17.568], [7.906, 7.328, 21.37], [3.854, 3.829, 17.734], [1.416, 5.149, 16.266], [5.174, 0.33, 21.57], [10.141, 2.054, 17.893], [2.596, 0.219, 19.305], [3.416, 9.484, 13.904], [2.868, 3.715, 15.701], [0.903, 3.161, 12.953], [2.657, 3.716, 11.977], [2.427, 1.142, 12.447], [2.503, 9.584, 12.016], [2.556, 7.509, 15.486], [4.556, 5.449, 15.823], [5.881, 1.953, 13.334], [6.38, 0.223, 17.517], [0.951, 3.5, 18.296], [4.316, 7.008, 13.766], [5.188, 2.073, 17.554], [3.455, 2.078, 19.755], [3.378, 0.302, 15.519], [7.9, 0.402, 15.925], [0.307, 0.432, 13.781], [6.587, -0.07, 14.532], [6.579, 9.068, 19.45]]}, "run_times": ["melt and quench of 2 cells with the learned potential PET-MAD, 64 runs (163 atoms): 2,027 to 4,912 s each on 4 vCPUs (AMD EPYC, Intel Xeon).", "r²SCAN relaxation, 127 runs (163 atoms): 136 to 1,043 s each on 16 vCPUs (AMD EPYC, Intel Xeon).", "HSE06 single point, 4 runs (163 atoms): 420 to 833 s each on 16 vCPUs (AMD EPYC, Intel Xeon)."]}